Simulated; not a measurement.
{"series": "Core levels of the products of the adsorption of the compounds MCl4 on Si(111), with one F on each top Si atom", "what_changes": "the central atom M", "about": "These values are gathered from the members' own records, and the series may have further members that aren't given here. A pair of members is compared in the methods that have both. The methods disagree on it if two put it in opposite orders, each by more than any stated margin, and it's otherwise too close to tell if one is within that margin. Signs are counted likewise. A percentage is null where the mean size is within the margin. Agreement between methods doesn't show that they're right.", "quantities": [{"quantity": "shift of the named atom's line from the free molecule's, in eV", "methods_and_checks": ["Plane-wave PAW DFT in VASP 6.6.1, as the difference of total energies with and without a core hole, corrected on a surface for the hole's periodic images. Each functional takes the same structure, which r²SCAN+rVV10 in our DFT code relaxed, mostly from a learned potential's proposal. Each element's binding energies are tied to one measured line, so the functionals' agreement on their size shows little, and it's their changes between members that test them. The runs have a frozen core, and on our test molecules r²SCAN's 2p shifts of Al, Si, P and S were on average 6 to 7% larger than all-electron PySCF's, by up to 0.6 eV, and some metals' were off by as large a share or more. A small shift whose initial- and final-state parts nearly cancel can be off by a larger one. A member with unlike atoms of an element gives the sort that its note names. Unless the quantity names an element, that atom can be of another element from one member to the next, as the one that binds comes first. Outside metals each face has its own zero, its vacuum level, so a change of binding energy between faces includes that of their potentials, and spectra wouldn't show it as it stands. Members can differ in their site and coverage, and their own records have the known errors."], "members": [{"member": "ZrCl4", "note": "3d5/2 of Zr in Cl3Zr, bonded to 3 Cl, and to 2 F of the surface; counted from free ZrCl4's Zr bonded to 4 Cl; its own record has a doubt; its sort is unchecked against measurements. Its energy was slow to settle, probably as electrons drifted into a level that the hole pulls down, so every functional's value may include some or all of that transfer.", "HSE06": -0.53, "PBEsol": -0.62}, {"member": "HfCl4", "note": "4f7/2 of Hf in Cl3Hf, bonded to 3 Cl, and to 2 F of the surface; counted from free HfCl4's Hf bonded to 4 Cl; its sort is unchecked against measurements", "r²SCAN": -0.62, "PBEsol": -0.67}]}, {"quantity": "Cl 2p3/2 binding energy from the clean face's vacuum level, in eV", "methods_and_checks": ["Plane-wave PAW DFT in VASP 6.6.1, as the difference of total energies with and without a core hole, corrected on a surface for the hole's periodic images. Each functional takes the same structure, which r²SCAN+rVV10 in our DFT code relaxed, mostly from a learned potential's proposal. Each element's binding energies are tied to one measured line, so the functionals' agreement on their size shows little, and it's their changes between members that test them. The runs have a frozen core, and on our test molecules r²SCAN's 2p shifts of Al, Si, P and S were on average 6 to 7% larger than all-electron PySCF's, by up to 0.6 eV, and some metals' were off by as large a share or more. A small shift whose initial- and final-state parts nearly cancel can be off by a larger one. A member with unlike atoms of an element gives the sort that its note names. Unless the quantity names an element, that atom can be of another element from one member to the next, as the one that binds comes first. Outside metals each face has its own zero, its vacuum level, so a change of binding energy between faces includes that of their potentials, and spectra wouldn't show it as it stands. Members can differ in their site and coverage, and their own records have the known errors."], "members": [{"member": "ZrCl4", "note": "2p3/2 of Cl, bonded to Si of the surface; its sort is unchecked against measurements", "r²SCAN": 205.41, "HSE06": 205.43, "PBEsol": 205.32}, {"member": "HfCl4", "note": "2p3/2 of Cl, bonded to Si of the surface; its sort is unchecked against measurements", "r²SCAN": 205.36, "HSE06": 205.39, "PBEsol": 205.27}], "agreement": {"margin": 0.1, "all methods": {"on_each_member's_sign": {"agree": 2, "disagree": 0}, "on_each_pair's_order": {"agree": 0, "disagree": 0, "too_close_to_tell": 1}}, "HSE06 against r²SCAN": {"on_each_member's_sign": {"agree": 2, "disagree": 0}, "on_each_pair's_order": {"agree": 0, "disagree": 0, "too_close_to_tell": 1}, "mean_difference": 0.025, "mean_absolute_difference_as_percent_of_the_mean_size": 0.0, "mean_absolute_difference_in_changes_between_members_as_percent_of_their_mean_size": null}, "PBEsol against r²SCAN": {"on_each_member's_sign": {"agree": 2, "disagree": 0}, "on_each_pair's_order": {"agree": 0, "disagree": 0, "too_close_to_tell": 1}, "mean_difference": -0.09, "mean_absolute_difference_as_percent_of_the_mean_size": 0.0, "mean_absolute_difference_in_changes_between_members_as_percent_of_their_mean_size": null}}}, {"quantity": "shift from the substrate's own line, of a surface atom that the species has changed, in eV", "methods_and_checks": ["Plane-wave PAW DFT in VASP 6.6.1, as the difference of total energies with and without a core hole, corrected on a surface for the hole's periodic images. Each functional takes the same structure, which r²SCAN+rVV10 in our DFT code relaxed, mostly from a learned potential's proposal. Each element's binding energies are tied to one measured line, so the functionals' agreement on their size shows little, and it's their changes between members that test them. The runs have a frozen core, and on our test molecules r²SCAN's 2p shifts of Al, Si, P and S were on average 6 to 7% larger than all-electron PySCF's, by up to 0.6 eV, and some metals' were off by as large a share or more. A small shift whose initial- and final-state parts nearly cancel can be off by a larger one. A member with unlike atoms of an element gives the sort that its note names. Unless the quantity names an element, that atom can be of another element from one member to the next, as the one that binds comes first. Outside metals each face has its own zero, its vacuum level, so a change of binding energy between faces includes that of their potentials, and spectra wouldn't show it as it stands. Members can differ in their site and coverage, and their own records have the known errors."], "members": [{"member": "ZrCl4", "note": "2p3/2 of surface Si bonded to 3 Si, and to Cl of the species; its sort is unchecked against measurements", "r²SCAN": 0.77, "HSE06": 0.76, "PBEsol": 0.67}, {"member": "HfCl4", "note": "2p3/2 of surface Si bonded to 3 Si, and to Cl of the species; its sort is unchecked against measurements", "r²SCAN": 0.76, "HSE06": 0.75, "PBEsol": 0.66}], "agreement": {"margin": 0.1, "all methods": {"on_each_member's_sign": {"agree": 2, "disagree": 0}, "on_each_pair's_order": {"agree": 0, "disagree": 0, "too_close_to_tell": 1}}, "HSE06 against r²SCAN": {"on_each_member's_sign": {"agree": 2, "disagree": 0}, "on_each_pair's_order": {"agree": 0, "disagree": 0, "too_close_to_tell": 1}, "mean_difference": -0.01, "mean_absolute_difference_as_percent_of_the_mean_size": 1.3, "mean_absolute_difference_in_changes_between_members_as_percent_of_their_mean_size": null}, "PBEsol against r²SCAN": {"on_each_member's_sign": {"agree": 2, "disagree": 0}, "on_each_pair's_order": {"agree": 0, "disagree": 0, "too_close_to_tell": 1}, "mean_difference": -0.1, "mean_absolute_difference_as_percent_of_the_mean_size": 13.1, "mean_absolute_difference_in_changes_between_members_as_percent_of_their_mean_size": null}}}]}